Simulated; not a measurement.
{"formula": "PaO2", "space_group": "Fm-3m", "property": "optical response and colour of a metal", "method": {"name": "r²SCAN", "program": "dft", "known_error": "In our tests on 21 metals, its reflectance near 633 nm missed the measured one by 4 percentage points in the median, but by 19 to 28 in copper, TiN and AuAl₂, and in an earlier test by 38 in VN."}, "notes": ["The spectrum is that of independent particles, without local fields or spin–orbit coupling. The free electrons' damping isn't calculated, but taken as 0.1 eV. The transitions between bands are smeared by 0.1 eV, and their lifetimes, which would smooth peaks and dips, are left out.", "A reflectance is a flat surface's at normal incidence, and the colour is that of its mirror reflection in daylight. They and ε are means over polarisations. The film is free-standing and has that mean ε, and the sunlight is AM1.5G. The sphere is far smaller than the wavelength, and a value for a range is a mean over photon energy. The dip is the lowest clear local minimum from 390 to 750 nm, and its place is only rough.", "Correlation, which makes the electrons of a narrow f band heavier, is left out, so the real plasma energies are probably lower. r²SCAN misplaces the f levels of Pa, so the transitions from or to them are unreliable.", "The lowest plasmon is taken as the first energy at which ε₁ rises through zero with an ε₂ under 2, or under 5 if that zero is sharp. The strongest peak of energy loss can lie far higher.", "The remaining notes are on the crystal's structure and ground state.", "Few compounds of Pa have been made, so a missing competing phase is likelier than usual."], "caution": "The crystal's structure or ground state is in some doubt; see the notes after the results.", "structure": {"cell": {"a": 5.437}, "sites": [["Pa", "4a", 0, 0, 0], ["O", "8c", 0.25, 0.25, 0.25]], "relaxed_in": "r²SCAN", "starting_structure": "a measured one from the Crystallography Open Database"}, "values": {"unscreened_plasma_energy_of_free_electrons_eV": 3.15, "lowest_plasmon_eV": 2.02, "interband_onset_eV": null, "width_of_clear_window_above_plasmon_eV": 0.0, "reflectance_percent": {"450 nm": 4, "550 nm": 33, "633 nm": 30, "650 nm": 49}, "permittivity_at_633_nm": {"ε1": -0.56, "ε2": 1.2}, "dip_in_reflectance": {"wavelength_nm": 490, "reflectance_percent": 0}, "interband_ε2": {"0.5 eV": 18, "0.75 eV": 29, "1 eV": 16, "1.25 eV": 8.4, "1.5 eV": 6.2, "2 eV": 1.3, "3 eV": 0.37, "5 eV": 0.41}, "plasmonic_quality_−ε1/ε2_at_633_nm": 0.46, "colour_CIELAB": {"L*": 57, "a*": -18, "b*": 57, "C*": 60}, "sunlight_absorbed_by_an_opaque_piece_percent": 54, "daylight_through_a_10_nm_film_percent": 84, "absorption_of_a_small_sphere_in_water_um2_per_um3": {"400 to 700 nm": 21, "700 to 1350 nm": 23}, "mean_interband_ε2_from_800_to_2500_nm": 16}, "ground_state": {"method": "r²SCAN", "program": "dft", "energy_above_hull_meV_per_atom": 0, "magnetic_order": "none"}, "notes_on_the_results": {"notes": ["With the transitions between bands, the lowest plasmon lies at 2.02 eV, where the mean ε₁ rises through zero and ε₂, with the free electrons' part, is 1.5.", "Up to 8 eV, the mean ε₂ of the transitions between bands has 5 peaks, of which the lowest in energy and the most prominent are 29 at 0.7 eV, 2.6 at 2.2 eV, 7.8 at 5.5 eV and 3.9 at 6.8 eV. It is already over 1 at 0.3 eV, the lowest energy that is looked at, so no onset is given. But it falls under 1 higher up. Counting only energies below 5 eV, it stays there longest from 2.33 eV, and that stretch ends at 5.09 eV. It is over 1 at the plasmon, so no clear window, in which it would stay under 1, opens there.", "Between 0.5 and 5 eV, a small sphere of it in water absorbs with its most prominent peak at 1.78 eV, where its cross-section for each volume is 166 μm² per μm³ and ε is −3.5 + 1.1i. The sphere's plasmon needs ε₁ near −3.5 and a small ε₂.", "The remaining notes are on the crystal's structure and ground state.", "r²SCAN puts the filled 5f levels of protactinium too high and the empty ones too low, which can close a gap. Such salts are usually insulators, so the real crystal may well have a gap.", "Spin–orbit coupling takes the ground state's density of states at the Fermi level from 0.65 to 0.87 per eV per atom. So large a change may come from a sharp peak, and is then unreliable."]}, "run_times": {"this_property": ["r²SCAN single point with independent-particle optics (3 atoms, 11×11×11 k-mesh, 26 empty bands): 20 s on 4 vCPUs (AMD EPYC)."]}}